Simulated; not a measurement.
{"film": "amorphous In–Ga–Zn oxide (In:Ga:Zn = 2:3:1)", "defect": "a proton", "series": "Protons in whole cells of amorphous In–Ga–Zn oxides, from film to film", "method": "Plane-wave PAW DFT in our DFT code, at the one k-point (¼, ¼, ¼) and at the film's own fixed lattice. r²SCAN found the structures, with the middle of a smooth cutoff at 330 eV in the searches and then at 540 eV. HSE06, DD-PBE0 and HISS are single points at those structures, at 510 eV. DD-PBE0 has 1/ε∞ = 0.282 of exact exchange, by the film's calculated ε∞, and HISS is a double range-separated hybrid. An even number of electrons was relaxed without spin, and then tested for a lower magnetic state in r²SCAN, but not in the hybrids. \"HSE06, relaxed\" has each structure converged again in HSE06. The search alone was at the k-point (½, ½, ½). A site is named by the metals about its O in the perfect film. The proton was relaxed from three starts on every O, and from more on the lower ones, with no anneal of the film. The hydride was relaxed in holes throughout the cell, and again about the lowest. A minimum or a hop wasn't kept if its atoms that move over 0.5 Å are 20 or more, and form a chain across the cell, and so join their own images. A glass can relax for good when it's disturbed. So at low or limiting minima the defect was undone and the film relaxed, and any gain of over 0.05 eV was added back there, and at each minimum that is nearer to that film than to the first. That test can miss a gain, so a low site may still owe some of its depth to one. It can also find a gain that a form hadn't taken, which puts that form too high. At −1, H was also searched throughout the cell as a hydroxyl beside two electrons that metals trap, mostly by drawing two metals together as the O between them made way. That search was at (¼, ¼, ¼), and passed over any form whose undoing left the glass itself lower. Each such form has its own correction for images. It had no hops, so how fast it arises is unknown. Hops between those minima were then tried in rounds, the likeliest to carry the flow first, by nudged elastic bands or from guessed saddles, and each saddle was converged and relaxed down both sides. It gets the lesser of their gains, and lies no lower than either. A converged elastic band also joins its own ends, at its top, and a low one that failed to was run longer, with twice the images. A band can step over a narrow saddle or a gain, or pass through a minimum or a hop that spans the cell, and so may join its ends too low. The search paired only minima whose O lie within 3.5 Å in the perfect film, and tried at most two hops between two O. But the film can shift two O together, so a last stage also allowed pairs whose O lie further apart, and any hop that was guessed to be low. It tried those that were likely to lower the way across, in up to six rounds. The long-range barrier is the top of the lowest way that was found from a site to its own periodic image, over the cell's lowest site, without the zero-point energy. The diffusivity D is that of one defect in equilibrium on the whole periodic network, as the mean of three axes. The search aims at the lowest way in any direction, so D is often that of one channel, which repeats from cell to cell. Rates are from harmonic transition-state theory with quantum modes and no thermal expansion, times Skodje and Truhlar's tunnelling factor for a parabolic barrier. A prefactor is one saddle's rate divided by exp(−barrier/kT), so it includes the zero-point energy, which the barrier leaves out. Every method's rate has r²SCAN's prefactor, in which any other mode within 15 cm⁻¹ of zero counts as 15. The modes are the whole cell's, at the search's settings. A site's share of the time includes its vibrations' free energy, and a rate from the lowest site counts only for that site's share. Only the sites and saddles that matter most were converged at 540 eV, and have their own hybrids and modes. The rest keep the search's energies, moved as those moved on average, though a hybrid can reorder them by a few tenths of an eV. A linear fit of ours, of the hybrids' energies to interatomic distances, then picked any further minima of charge +1 that a hybrid might put under the lowest, and up to three of those were converged too. One was passed over if it lay in another relaxed film, or if its own or a neighbour's undoing showed a gain in r²SCAN, or by that fit one of over half its depth in a hybrid. No value is the fit's. It also picked saddles to converge, where their assumed heights made a hybrid's way across seem too low or too high. A step's free energy is never taken as lower than that of either end. Where unconverged minima more than halved D in that way, the weightiest were converged too. A missed hop would make D too low, and a missed deeper site too high. A real film also has rarer and deeper sites than one cell, and other defects that trap, so fewer defects should move more slowly there. A formation energy has the Fermi level at the same method's conduction edge, with the atoms at rest, counts O from ½O₂ and H from ½H₂, and has Kumagai and Oba's correction for a charge's images, as the mean over the cell's converged structures at that charge. The level is the Fermi level at which the lowest forms that were found at the two charges tie, wherever they lie in the cell. It's counted from that edge, so one in the gap is negative. D at the edge is for the Fermi level at the conduction edge, if the proton freely becomes the cell's lowest hydride or, where that was searched, its lowest hydroxyl beside two trapped electrons, which are assumed not to move. It counts H's own three modes in each. A hydride can in fact hop, which may raise it by several decades where the (+1/−1) level is in the gap, while a lower form at −1 would lower it. In, Ga and Zn count as bonded to O within 2.65, 2.35 and 2.5 Å, and to H within 2.45, 2.2 and 2.25. A bond to O is broken or made if it passes that by 0.15 Å on both sides.", "film's_making": "The film is modelled by 8 cubic, periodic and stoichiometric cells of 174 atoms, with no surface and no hydrogen of their own. A learned potential cooled each from a melt, at 10 K/ps from 1,900 to 700 K, at no pressure. r²SCAN relaxed the cells to zero pressure, though a cube keeps a shear stress of about 1 GPa, and aged them: it put a vacancy (neutral, and +2) or a proton at each O, or a hydride beside each metal atom, relaxed, undid that and relaxed again, and kept any form that was over 0.04 eV lower with no O–O or metal–metal bond. A wider search can still find lower ones. A sputtered or ALD film isn't made so, and its structure may differ.", "known_errors": "In six cells of different compositions, r²SCAN's search went on with more starts at every O and about 70% more hops, but within its limits on which minima it pairs. That moved the barrier by at most 0.04 eV (3%), and D at 300 °C by at most 0.4 of a decade. An anneal by a learned potential, of 32 ps at up to 900 K, then led to a deeper site in two, by 0.12 and 0.18 eV (9 and 15% of the barrier, and about a decade in D), or in all six, by up to 0.5, if changes that span the cell count. In 14 cells the lowest site and the two weightiest saddles were converged again in a cell eight times as large, in r²SCAN at the lower cutoff and with no new search. The heights of 27 saddles moved by 0.12 eV (root mean square; 9% of the mean barrier), and by up to 0.3, while 1 didn't converge. None of those cells was of lowered density. Some of a site's depth in a hybrid may be a gain of the film's that r²SCAN lacks. The remaining tests were of single hops in such films. At the full cutoff and with opposite finite differences, 12 hops' r²SCAN prefactors moved by 0.08 of a decade (root mean square; 20%), but the harmonic approximation itself wasn't tested. At the same structures, 31 r²SCAN barriers differed in VASP by 0.05 eV (root mean square; 6%). Against the RPA at the same structures, 36 barriers of defects with H were on average 12% lower in r²SCAN, and 7 to 8% in HSE06 and DD-PBE0, while HISS's scattered by 12%. For 24 of bare vacancies, the root mean square difference was 5% in HSE06 and DD-PBE0, 10% in r²SCAN and 14% in HISS.", "lab_check": "For H⁺ in crystalline In₂O₃, HSE06's diffusivity at 450 °C was 6 times the measured one, within our bar of 30 times, but its activation energy was 44% (0.21 eV) too high, which misses our bar of 25%. In amorphous InGaZnO₄, HSE06's diffusivity (a geometric mean of eight cells) was off from four measured ones by a factor of 12 (from the logarithms' root mean square), within the bar of 30, being about 12 times too low at 100 °C and 19 times too high at 400. Its activation energy was 54% (0.44 eV) over the slope through those four, which misses the bar of 25%, and the other methods' were 46 to 68% over. The search was widened after the first comparison, in which HSE06 had a factor of 14 and 61%. The four are from one study, by way of a later paper's figure, of films rich in H whose ratio we took to be 1:1:1, and don't lie on one line: deuterium's slope up to 200 °C is 0.89 eV, and H's from 300 °C is 1.29. In crystalline ZnO, where we set no bar as measured slopes disagree, HSE06's diffusivity at 300 °C was about 85 times two measured ones, which traps may lower. Models of films' anneals and transistors' drift that were built on like calculations have missed their tests against measurements.", "cell": {"name": "cell 2", "atoms": "In24 Ga36 Zn12 O102", "side_Å": 12.98, "film's_density_g/cm³": 5.81, "defects_per_cm³": "5e+20"}, "search": "456 relaxations and 360 tried hops gave 311 minima and 272 saddles that were kept. Of those, 1 sites and 7 tops were converged at 540 eV and kept, which in r²SCAN at 300 °C have 100% of the defect's time and 94% of the resistance. The main ones are given.", "lowest_sites": [{"site": "O 101 (InGa)", "hydrogen": [{"nearest_O_Å": 1.0, "next_O_Å": 1.71, "between_those_O_Å": 2.69, "nearest_O's_metals": "Ga at 1.85 Å (4 O), In at 2.21 Å (6 O)", "Bader_charge_e": 0.63}], "film's_change": {"furthest_move": "Ga by 1.13 Å", "move_over_0.5_Å": "1 Ga, 1 Zn and 2 O", "bonds_broken": "1 Ga–O and 1 Zn–O", "bonds_made": "2 Ga–O"}, "share_of_the_defect's_time_in_r²SCAN": {"100 °C": "100%", "400 °C": "100%"}}], "lowest_way_across_in_r²SCAN": {"steps": 11, "sites": "O 123 (InGa2), O 111 (Ga2Zn), O 93 (InGa2), O 99 (Ga2Zn), O 163 (In2GaZn), O 123 (InGa2)"}, "limiting_steps": [{"step": "the proton moves to another O", "top": "a saddle", "sites": ["InGa2", "In2GaZn"], "H_moves_Å": 0.68, "film's_change": {"furthest_move": "O by 0.59 Å", "move_over_0.5_Å": "1 O", "bonds_broken": "1 In–O", "bonds_made": "1 Ga–O"}, "hydrogen": [{"nearest_O_Å": 1.103, "next_O_Å": 1.38, "between_those_O_Å": 2.44, "nearest_O's_metals": "Ga at 1.88 Å (4 O), Ga at 2.02 Å (4 O), In at 2.53 Å (6 O)", "Bader_charge_e": 0.6}], "atoms_within_3.5_Å_of_the_moving_H_xyz": "H 0.00 0.00 0.00; O 0.99 -0.25 -0.42; O -1.23 -0.19 0.59; In -0.76 -2.08 -0.33; Zn -0.58 0.72 2.17; Ga 2.09 -0.53 1.25; Ga 1.39 0.74 -1.96; O -1.67 -0.96 -1.83; O 0.10 2.42 1.30; O 0.82 -0.61 2.57; In -2.66 0.59 -0.85; Zn -0.48 2.84 -0.55; O 1.45 2.54 -1.30; O -1.63 2.16 -1.86; O 0.25 -3.03 1.37; O 2.94 1.09 1.26", "imaginary_wavenumber_cm⁻¹": 230, "over_the_lowest_site_eV": {"r²SCAN": 1.67, "HSE06": 1.56, "DD-PBE0": 1.54, "HISS": 1.5}, "prefactor_from_r²SCAN's_lowest_site_THz": {"100 °C": 49.0, "200 °C": 36.0, "300 °C": 29.0, "400 °C": 25.0}, "share_of_the_network's_resistance_in_r²SCAN": {"100 °C": "86%", "400 °C": "48%"}, "notes": ["Here, a run in relaxed HSE06 failed."]}, {"step": "the proton moves to another O", "top": "a saddle", "sites": ["InGa2", "InGa2"], "H_moves_Å": 1.24, "film's_change": {"furthest_move": "Ga by 1.09 Å", "move_over_0.5_Å": "1 Ga", "bonds_broken": "2 Ga–O", "bonds_made": "1 Ga–O"}, "hydrogen": [{"nearest_O_Å": 1.156, "next_O_Å": 1.35, "between_those_O_Å": 2.5, "nearest_O's_metals": "Ga at 1.94 Å (4 O), Ga at 2.01 Å (4 O), In at 2.50 Å (6 O)", "Bader_charge_e": 0.63}], "atoms_within_3.5_Å_of_the_moving_H_xyz": "H 0.00 0.00 0.00; O -0.81 0.71 0.42; O 1.06 -0.71 -0.43; Ga -0.96 2.06 -0.96; Ga -0.16 0.91 2.31; O 0.58 1.75 -1.97; Ga 0.79 -2.42 -0.92; O 0.92 -0.53 2.54; In 2.26 0.68 -1.55; In -2.97 -0.52 0.72; O 2.88 1.10 0.62; Ga 2.63 -0.29 1.84; O -2.45 -2.04 -0.51; O 0.65 2.54 2.24; O -2.00 -1.62 2.34", "imaginary_wavenumber_cm⁻¹": 568, "over_the_lowest_site_eV": {"r²SCAN": 1.58, "HSE06": 1.53, "DD-PBE0": 1.55, "HISS": 1.63, "HSE06, relaxed": 1.54}, "prefactor_from_r²SCAN's_lowest_site_THz": {"100 °C": 160.0, "200 °C": 80.0, "300 °C": 52.0, "400 °C": 39.0}, "share_of_the_network's_resistance_in_r²SCAN": {"100 °C": "2%", "400 °C": "11%"}}, {"step": "the film rearranges about the defect", "top": "a saddle", "sites": ["In2GaZn"], "H_moves_Å": 0.19, "film's_change": {"furthest_move": "Ga by 1.15 Å", "move_over_0.5_Å": "1 Ga", "bonds_broken": "3 Ga–O", "bonds_made": "1 Ga–O"}, "hydrogen": [{"nearest_O_Å": 1.0, "next_O_Å": 1.69, "between_those_O_Å": 2.58, "nearest_O's_metals": "Zn at 2.00 Å (4 O), In at 2.23 Å (6 O), In at 2.30 Å (6 O)", "Bader_charge_e": 0.58}], "atoms_within_3.5_Å_of_the_moving_H_xyz": "H 0.00 0.00 0.00; O -0.87 -0.22 0.44; O 1.44 -0.59 -0.67; Zn -0.10 0.65 2.07; In -0.13 -2.13 -0.60; O 0.47 2.29 1.10; In -2.32 0.48 -1.09; O -1.27 -1.07 -2.02; Zn -0.10 2.66 -0.78; Ga 1.76 0.44 -2.12; O 1.15 -0.82 2.42; Ga 2.70 -0.70 1.49; O -1.29 2.04 -2.09; O 1.81 2.30 -1.49; O -2.73 1.85 0.58; O 0.64 -3.21 1.16", "imaginary_wavenumber_cm⁻¹": 132, "over_the_lowest_site_eV": {"r²SCAN": 1.65, "HSE06": 1.51, "DD-PBE0": 1.48, "HISS": 1.45, "HSE06, relaxed": 1.52}, "prefactor_from_r²SCAN's_lowest_site_THz": {"100 °C": 2.2, "200 °C": 2.5, "300 °C": 2.7, "400 °C": 2.9}, "share_of_the_network's_resistance_in_r²SCAN": {"100 °C": "7%", "400 °C": "9%"}, "sets_the_barrier_in": ["r²SCAN", "HSE06", "DD-PBE0", "HISS", "HSE06, relaxed"]}], "long-range_barrier_eV": {"r²SCAN": 1.65, "HSE06": 1.51, "DD-PBE0": 1.48, "HISS": 1.45, "HSE06, relaxed": 1.52}, "its_range_across_methods": {"eV": 0.2, "percent_of_their_mean": 13}, "that_barrier_plus_the_lowest_site's_formation_energy_eV": {"r²SCAN": 0.03, "HSE06": 0.15, "DD-PBE0": 0.55, "HISS": 0.46, "HSE06, relaxed": 0.19}, "level_(+1/−1)_between_the_lowest_forms,_with_H⁻_alone_at_−1,_from_the_conduction_edge_eV": {"r²SCAN": 1.08, "HSE06": 0.87, "DD-PBE0": 0.43, "HISS": 0.47, "HSE06, relaxed": 0.84}, "that_level_with_the_lower_of_H⁻_and_a_hydroxyl_beside_two_trapped_electrons_eV": {"r²SCAN": 0.88, "HSE06": 0.64, "DD-PBE0": 0.22, "HISS": 0.32, "HSE06, relaxed": 0.51}, "methods_agree_on_that_one's_sign": true, "diffusivity": {"100 °C": {"log10_of_D_in_cm²/s": {"r²SCAN": -23.0, "HSE06": -21.6, "DD-PBE0": -21.5, "HISS": -21.4, "HSE06, relaxed": -21.7}, "range_in_decades": 1.7, "log10_of_D_at_the_edge": "the same", "proton's_over_deuteron's_in_r²SCAN": 1.8}, "200 °C": {"log10_of_D_in_cm²/s": {"r²SCAN": -18.4, "HSE06": -17.3, "DD-PBE0": -17.3, "HISS": -17.3, "HSE06, relaxed": -17.4}, "range_in_decades": 1.2, "log10_of_D_at_the_edge": "the same", "proton's_over_deuteron's_in_r²SCAN": 1.6}, "300 °C": {"log10_of_D_in_cm²/s": {"r²SCAN": -15.4, "HSE06": -14.6, "DD-PBE0": -14.6, "HISS": -14.6, "HSE06, relaxed": -14.7}, "range_in_decades": 0.9, "log10_of_D_at_the_edge": "the same", "proton's_over_deuteron's_in_r²SCAN": 1.4}, "400 °C": {"log10_of_D_in_cm²/s": {"r²SCAN": -13.4, "HSE06": -12.7, "DD-PBE0": -12.7, "HISS": -12.7, "HSE06, relaxed": -12.8}, "range_in_decades": 0.7, "log10_of_D_at_the_edge": "the same", "proton's_over_deuteron's_in_r²SCAN": 1.3}}, "Arrhenius_fit_of_D": {"activation_energy_eV": {"r²SCAN": 1.6, "HSE06": 1.48, "DD-PBE0": 1.46, "HISS": 1.44, "HSE06, relaxed": 1.49}, "log10_of_D0_in_cm²/s": {"r²SCAN": -1.4, "HSE06": -1.6, "DD-PBE0": -1.7, "HISS": -1.9, "HSE06, relaxed": -1.6}}, "notes": ["The defect was undone at 14 minima of charge +1, and the film gained under 0.05 eV at each.", "At 2 of the converged sites and tops the run in relaxed HSE06 failed or moved away, so the HSE06 single point stands in, plus the others' mean change on relaxing."], "run_times": ["rough r²SCAN relaxations of a search, in our DFT code, 20 runs (174 atoms): 44 to 408 s each on 4 vCPUs (AMD EPYC, Intel Xeon).", "rough r²SCAN searches for saddles, from guesses or nudged elastic bands, with their descents, in our DFT code, 237 runs (175 atoms): 88 to 5,516 s each on 4 vCPUs (AMD EPYC, Intel Xeon).", "rough r²SCAN nudged elastic bands with twice the images, and their saddles and descents, in our DFT code (175 atoms): 3,219 s on 8 vCPUs (Intel Xeon).", "r²SCAN relaxation and single point, in our DFT code, 2 runs (175 atoms): 190 to 482 s each on 8 vCPUs (AMD EPYC, Intel Xeon).", "single points in HSE06, DD-PBE0, HISS, with the search for lower states, in our DFT code, 8 runs (175 atoms): 42 to 53 s each on one H100.", "HSE06 relaxation and single point, in our DFT code, 2 runs (175 atoms): 27 to 34 s each on one H100.", "the whole cell's rough r²SCAN force constants, by finite differences, in our DFT code, 7 runs (175 atoms): 152 to 198 s each on one H100.", "r²SCAN saddle search and single point, in our DFT code, 6 runs (175 atoms): 223 to 1,320 s each on 8 vCPUs (AMD EPYC, Intel Xeon).", "HSE06 saddle search and single point, in our DFT code, 5 runs (175 atoms): 30 to 38 s each on one H100.", "the molecule H₂ in each method, in our DFT code (2 atoms): 59 s on one H200."]}